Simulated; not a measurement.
{"material": "amorphous SiO₂/largely crystalline HfO₂ with an oxide layer of 75% Ge and 25% Dy", "family": "dipole layers between amorphous silica and largely crystalline hafnia", "design": {"dopant": "Dy", "codopant": "Ge", "share": 75}, "added_cations_1e14_per_cm2": {"Dy": 1.81, "Ge": 5.44}, "method": "Learned potentials made this structure. NEP89 quenched the two films, and PET-MAD relaxed them, and then, with every mass set to 25 u, melted the middle of the stack at 5000 K, held it at 3200 K for 4.5 ps, cooled it to 1400 K in 9 ps and then to 100 K, and relaxed it. r²SCAN in our DFT code at 500 eV (PAW, Γ point, dipole correction) then relaxed it for up to 12 steps, towards 0.12 eV/Å. Atoms tagged 0 stayed where the potentials put them, and those tagged 2 moved as one body. The undoped stacks' and crystalline oxides' values were calculated beforehand in our DFT code, with the same PAW files. A threshold shift is the vacuum step of a blank, which is the same stack with a layer of HfO₂, less this stack's. The learned potential is poor for open 4f shells, so it melted Y in place of Dy, and only the DFT relaxation tells the two apart. There Dy is trivalent, with its 4f electrons held in the core, so their levels are left out of the gap.", "check_against_measurements": "This method missed its check: for six elements, differences between mean shifts were 0.32 V off, where 0.25 was allowed and predicting no change gives 0.44. That supports a large change's direction, and not its size. The other quantities are unchecked. Measured with Dy alone, in other stacks: about −0.25 V from a 1 nm cap, of which an unknown share reached the interface (Van Elshocht et al., Journal of Vacuum Science and Technology B 27, 209, 2009). No measured shift was compared for Ge.", "limits": "There is no silicon channel, gate metal or fixed charge, and the layer was put at the interface by hand. The potentials have no explicit long-range electrostatics. PET-MAD's energies favour large dipoles more than r²SCAN's do, so it probably exaggerates differences between layers. The slab's free faces can set its gap. The melt's height is fixed by an assumed volume for each oxide, which the added thickness mostly repeats.", "note": "This is one small glass. Its step scatters from glass to glass by 0.6 to 1.2 V, depending on the layer, so only the mean of many is a prediction. A state's shares are as our DFT code divides it among the atoms, and another division would give other shares.", "caution": "Some of these results are doubtful; see the notes after them.", "zero_of_the_shifts": "The blank only adds HfO₂ to HfO₂, which should shift nothing, yet its vacuum step lies 0.26 ± 0.05 V from that of the stack with no layer, for an unknown cause. So the zero of these shifts is unsure by about that much, and those from the blank were mostly more negative than the measured ones. This layer's mean shift is negative from the blank and positive from the stack with no layer, so the calculation doesn't show which way it moves a threshold.", "threshold_shift_of_all_cells_V": {"mean": -0.14, "standard_error": 0.072, "cells": 127, "mean_from_the_stack_with_no_layer": 0.128}, "r2SCAN": {"vacuum_step_hafnia_less_silica_eV": -0.725, "slab_gap_eV": 4.004, "highest_filled_state_shares": {"O": 0.95, "Si": 0.0, "Hf": 0.05, "Ge": 0.0, "Dy": 0.0}, "lowest_empty_state_shares": {"O": 0.63, "Si": 0.02, "Hf": 0.13, "Ge": 0.19, "Dy": 0.03}, "threshold_shift_V": -1.199, "largest_force_left_eV_per_angstrom": 0.067, "dopants": {"Dy": {"effective_coordination_number": 4.11, "oxygen_bond_angstrom": 2.224, "share_of_its_oxygens_on_Si": 0.11, "share_of_its_oxygens_on_Hf": 0.56}, "Ge": {"effective_coordination_number": 4.25, "oxygen_bond_angstrom": 1.779, "share_of_its_oxygens_on_Si": 0.14, "share_of_its_oxygens_on_Hf": 0.67}}, "Si_O_Si_bridges": 46, "oxygens_on_one_Si": 4, "O_O_bonds": 0}, "structure_from_the_learned_potentials": {"cell_angstrom": [10.5, 10.5, 29.0], "elements": "O O O O O Si O Si O O O O Si O Si O Si O Si O O O O Si O Si Si Si O Si O O O Si O Si Si O Si Si O O Si O O Si O Si O O O O O O O Si Si O O O O Si O O O O O O Si O O Si O O O O Hf O Hf Hf Hf Hf O O O O O O O Hf O O O O O O Hf O Hf Hf O O O O O O Hf O O O O Hf O Hf O O O Hf O Hf O O O O Hf O O O O O Hf Hf Hf O O Hf Hf O O Hf O Hf Hf Hf O O Ge O O O O O Ge O O O Ge O Ge O O Dy Ge O O Dy Ge", "tags": "11101000101010011001111111101001000111111101001000110011101000000100001011211122222121222121112122121111212211212121222222112212221211111211211211111111111111111111111", "positions_angstrom": [[4.169, 1.717, 10.361], [2.373, 7.827, 9.909], [5.685, 5.854, 11.52], [7.817, 4.798, 7.908], [0.062, 4.568, 12.091], [1.522, 1.25, 6.157], [5.402, 3.393, 7.651], [4.64, 0.647, 6.288], [6.009, 10.259, 12.62], [2.52, 8.545, 5.337], [4.179, 4.637, 9.685], [1.077, 5.396, 6.638], [4.498, 0.466, 9.38], [9.558, 6.74, 7.869], [8.636, 4.002, 6.752], [9.666, 0.936, 9.353], [3.076, 7.64, 11.368], [3.071, 0.876, 6.043], [10.462, 2.067, 8.51], [5.048, 7.614, 14.194], [2.504, 8.324, 12.724], [7.388, 6.573, 9.591], [3.182, 1.468, 12.912], [9.651, 5.831, 11.655], [10.38, 1.938, 11.766], [9.855, 8.887, 12.694], [5.817, 9.249, 11.36], [1.106, 8.886, 6.054], [8.079, 5.823, 12.159], [4.436, 5.568, 5.656], [0.708, 10.421, 5.594], [0.424, 3.178, 9.612], [4.964, 9.688, 5.654], [10.241, 6.297, 6.45], [1.336, 2.779, 5.551], [7.49, 0.391, 12.849], [4.34, 5.023, 11.24], [7.533, 1.856, 13.547], [3.535, 2.419, 11.697], [9.619, 0.742, 10.964], [3.145, 6.037, 11.636], [9.626, 5.529, 10.061], [2.011, 4.146, 6.184], [10.29, 9.838, 11.46], [1.316, 8.785, 7.681], [4.153, 4.334, 8.136], [2.193, 3.26, 11.366], [5.995, 3.208, 6.126], [0.04, 7.7, 5.672], [4.352, 5.691, 7.276], [10.025, 7.359, 12.093], [8.061, 0.702, 11.357], [7.597, 3.036, 6.021], [9.241, 5.176, 5.782], [3.08, 10.183, 9.265], [0.613, 3.282, 11.211], [7.026, 6.611, 11.153], [9.753, 3.099, 7.492], [4.532, 8.316, 11.278], [5.626, 4.54, 5.262], [3.855, 8.33, 7.576], [4.02, 8.399, 5.946], [4.667, 7.1, 5.21], [5.421, 1.825, 5.522], [1.115, 1.322, 7.702], [5.73, 10.122, 10.014], [2.792, 3.655, 7.537], [5.012, 0.698, 7.872], [2.661, 8.774, 8.598], [3.067, 4.83, 5.142], [4.524, 3.666, 12.098], [8.626, 5.834, 8.837], [2.466, 7.846, 15.431], [6.085, 8.452, 19.369], [2.242, 1.926, 23.857], [0.398, 0.928, 14.842], [4.214, 9.768, 19.533], [0.318, 0.307, 17.983], [7.492, 8.323, 23.43], [2.24, 5.737, 22.335], [0.492, 8.324, 23.433], [0.492, 3.073, 23.432], [7.492, 6.85, 22.042], [10.358, 8.41, 16.562], [0.491, 9.575, 21.848], [2.166, 10.346, 19.89], [0.492, 1.602, 22.042], [5.743, 7.178, 23.856], [0.492, 4.325, 21.85], [1.223, 4.7, 16.382], [9.24, 9.617, 23.803], [6.118, 2.964, 20.135], [2.019, 2.792, 19.937], [0.966, 3.161, 17.71], [9.241, 1.926, 23.856], [5.479, 5.825, 16.689], [3.992, 8.323, 23.433], [7.491, 1.601, 22.042], [2.17, 1.595, 14.659], [5.741, 5.737, 22.334], [7.481, 6.173, 18.544], [3.742, 10.135, 14.67], [4.566, 9.497, 17.575], [7.048, 8.188, 11.519], [2.241, 7.177, 23.858], [4.369, 4.017, 18.128], [5.741, 0.488, 22.332], [9.242, 7.176, 23.858], [3.967, 1.323, 18.907], [5.663, 5.567, 20.187], [3.99, 4.323, 21.851], [1.966, 1.492, 18.332], [7.491, 9.574, 21.846], [9.156, 7.014, 17.705], [3.99, 9.573, 21.849], [9.262, 0.272, 20.3], [2.239, 9.618, 23.806], [2.241, 0.488, 22.333], [0.492, 6.851, 22.043], [9.242, 0.488, 22.331], [5.741, 1.927, 23.857], [5.741, 4.369, 23.808], [8.042, 7.187, 16.077], [9.3, 5.336, 20.291], [7.491, 3.073, 23.433], [3.992, 1.601, 22.043], [8.608, 2.146, 16.19], [3.991, 6.85, 22.046], [7.489, 4.324, 21.849], [2.238, 4.368, 23.809], [4.782, 0.319, 16.224], [9.242, 5.737, 22.333], [7.507, 9.876, 19.725], [9.083, 2.992, 19.242], [0.217, 8.85, 14.051], [0.397, 4.151, 19.584], [4.236, 3.129, 19.897], [9.241, 4.366, 23.806], [2.895, 1.242, 16.512], [0.242, 9.578, 19.595], [5.742, 9.619, 23.805], [7.481, 4.476, 19.781], [5.517, 6.741, 18.614], [3.992, 3.072, 23.434], [10.317, 5.353, 17.871], [8.531, 9.693, 13.407], [8.21, 2.239, 17.928], [8.919, 8.615, 18.937], [6.709, 4.043, 15.207], [2.448, 5.906, 17.332], [3.662, 7.62, 19.207], [7.098, 3.648, 17.829], [0.749, 7.675, 15.248], [2.01, 3.503, 15.015], [0.3, 6.012, 15.135], [5.762, 0.266, 20.298], [7.025, 2.194, 15.201], [1.975, 5.502, 20.073], [5.615, 4.026, 16.837], [0.811, 7.753, 18.958], [5.374, 2.344, 16.163], [6.633, 6.31, 14.845], [3.544, 8.45, 14.187], [6.703, 0.38, 15.47], [7.621, 0.635, 18.136], [9.492, 10.389, 15.919], [2.198, 6.736, 18.841]]}, "structure_after_r2SCAN": {"cell_angstrom": [10.5, 10.5, 29.0], "elements": "O O O O O Si O Si O O O O Si O Si O Si O Si O O O O Si O Si Si Si O Si O O O Si O Si Si O Si Si O O Si O O Si O Si O O O O O O O Si Si O O O O Si O O O O O O Si O O Si O O O O Hf O Hf Hf Hf Hf O O O O O O O Hf O O O O O O Hf O Hf Hf O O O O O O Hf O O O O Hf O Hf O O O Hf O Hf O O O O Hf O O O O O Hf Hf Hf O O Hf Hf O O Hf O Hf Hf Hf O O Ge O O O O O Ge O O O Ge O Ge O O Dy Ge O O Dy Ge", "tags": "11101000101010011001111111101001000111111101001000110011101000000100001011211122222121222121112122121111212211212121222222112212221211111211211211111111111111111111111", "positions_angstrom": [[4.249, 1.667, 10.372], [2.384, 7.79, 9.886], [5.702, 5.746, 11.489], [7.817, 4.798, 7.908], [0.096, 4.468, 12.062], [1.522, 1.25, 6.157], [5.402, 3.393, 7.651], [4.64, 0.647, 6.288], [6.038, 10.137, 12.602], [2.52, 8.545, 5.337], [4.176, 4.558, 9.691], [1.077, 5.396, 6.638], [4.522, 0.421, 9.381], [9.558, 6.74, 7.869], [8.636, 4.002, 6.752], [9.728, 0.886, 9.368], [3.05, 7.54, 11.355], [3.071, 0.876, 6.043], [10.462, 2.067, 8.51], [4.99, 7.165, 14.183], [2.455, 8.138, 12.741], [7.407, 6.563, 9.598], [3.35, 1.247, 12.909], [9.67, 5.7, 11.598], [10.384, 1.836, 11.779], [9.923, 8.688, 12.688], [5.797, 9.143, 11.349], [1.106, 8.886, 6.054], [8.106, 5.707, 12.122], [4.436, 5.568, 5.656], [0.708, 10.421, 5.594], [0.477, 3.124, 9.629], [4.964, 9.688, 5.654], [10.241, 6.297, 6.45], [1.336, 2.779, 5.551], [7.561, 0.149, 12.822], [4.347, 4.925, 11.247], [7.644, 1.546, 13.616], [3.598, 2.284, 11.744], [9.693, 0.606, 10.974], [3.14, 5.935, 11.6], [9.616, 5.392, 10.011], [2.011, 4.146, 6.184], [10.413, 9.739, 11.538], [1.316, 8.785, 7.681], [4.153, 4.334, 8.136], [2.217, 3.066, 11.443], [5.995, 3.208, 6.126], [0.04, 7.7, 5.672], [4.352, 5.691, 7.276], [10.068, 7.235, 11.935], [8.131, 0.494, 11.338], [7.597, 3.036, 6.021], [9.241, 5.176, 5.782], [3.078, 10.177, 9.268], [0.65, 3.158, 11.234], [7.038, 6.523, 11.162], [9.753, 3.099, 7.492], [4.498, 8.231, 11.318], [5.626, 4.54, 5.262], [3.855, 8.33, 7.576], [4.02, 8.399, 5.946], [4.667, 7.1, 5.21], [5.421, 1.825, 5.522], [1.115, 1.322, 7.702], [5.71, 9.998, 9.987], [2.792, 3.655, 7.537], [5.012, 0.698, 7.872], [2.661, 8.774, 8.598], [3.067, 4.83, 5.142], [4.533, 3.583, 12.123], [8.626, 5.834, 8.837], [2.426, 7.405, 15.402], [6.073, 7.805, 19.356], [2.258, 1.219, 23.894], [0.512, 0.394, 14.807], [4.222, 9.126, 19.528], [0.33, -0.304, 17.989], [7.507, 7.617, 23.467], [2.256, 5.031, 22.372], [0.507, 7.618, 23.47], [0.507, 2.367, 23.469], [7.508, 6.144, 22.079], [10.341, 7.835, 16.606], [0.506, 8.869, 21.885], [2.18, 9.711, 19.912], [0.508, 0.896, 22.079], [5.758, 6.472, 23.893], [0.508, 3.618, 21.886], [1.167, 4.137, 16.386], [9.255, 8.911, 23.84], [6.122, 2.298, 20.196], [2.018, 2.135, 19.97], [1.005, 2.586, 17.74], [9.256, 1.219, 23.893], [5.444, 5.292, 16.699], [4.008, 7.617, 23.47], [7.506, 0.894, 22.079], [2.269, 1.108, 14.639], [5.756, 5.03, 22.371], [7.471, 5.507, 18.55], [3.773, 9.735, 14.699], [4.554, 8.93, 17.568], [7.023, 8.089, 11.521], [2.257, 6.47, 23.895], [4.455, 3.55, 18.26], [5.756, -0.219, 22.368], [9.257, 6.47, 23.894], [3.994, 0.719, 18.888], [5.717, 4.928, 20.265], [4.005, 3.617, 21.888], [1.97, 0.895, 18.344], [7.506, 8.868, 21.883], [9.114, 6.399, 17.698], [4.005, 8.867, 21.886], [9.271, -0.403, 20.33], [2.254, 8.912, 23.843], [2.256, -0.218, 22.37], [0.507, 6.145, 22.08], [9.257, -0.218, 22.368], [5.757, 1.221, 23.894], [5.756, 3.662, 23.845], [7.993, 6.642, 16.086], [9.312, 4.668, 20.322], [7.507, 2.366, 23.47], [4.007, 0.895, 22.08], [8.649, 1.573, 16.256], [4.006, 6.143, 22.083], [7.505, 3.618, 21.886], [2.254, 3.662, 23.846], [4.783, -0.137, 16.326], [9.257, 5.031, 22.37], [7.511, 9.209, 19.758], [9.102, 2.338, 19.275], [0.094, 8.379, 14.127], [0.408, 3.506, 19.61], [4.259, 2.498, 19.953], [9.256, 3.66, 23.842], [2.898, 0.767, 16.53], [0.261, 8.941, 19.607], [5.757, 8.912, 23.842], [7.495, 3.824, 19.82], [5.503, 6.071, 18.674], [4.007, 2.366, 23.47], [10.274, 4.741, 17.867], [8.574, 9.44, 13.362], [8.209, 1.586, 17.979], [8.922, 7.96, 18.972], [6.808, 3.568, 15.315], [2.418, 5.327, 17.303], [3.658, 6.982, 19.224], [7.077, 2.979, 17.892], [0.718, 7.155, 15.258], [2.009, 2.993, 15.015], [0.301, 5.492, 15.116], [5.764, -0.402, 20.325], [7.056, 1.734, 15.262], [1.994, 4.844, 20.072], [5.634, 3.505, 16.894], [0.821, 7.115, 19.0], [5.305, 1.911, 16.13], [6.56, 5.804, 14.866], [3.522, 8.057, 14.204], [6.671, -0.043, 15.488], [7.612, -0.017, 18.166], [9.608, 9.872, 15.932], [2.2, 6.097, 18.852]]}, "notes_on_the_results": {"known_limit": "Where our DFT code holds a lanthanide's 4f shell in the core, it uses pslibrary's PAW files with an added f projector. That projector was set by agreement with VASP, so a repeat in VASP isn't wholly independent. "}, "run_times": ["melt and quench of 2 cells with the learned potential PET-MAD, 64 runs (167 atoms): 2,056 to 4,812 s each on 4 vCPUs (AMD EPYC, Intel Xeon).", "r²SCAN relaxation in our DFT code, 127 runs (167 atoms): 103 to 2,742 s each on 16 vCPUs (AMD EPYC, Intel Xeon).", "HSE06 single point in our DFT code, 4 runs (167 atoms): 572 to 2,752 s each on 16 vCPUs (AMD EPYC, Intel Xeon)."]}